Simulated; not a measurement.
{"formula": "BiZrTaO6", "space_group": "P-31c", "property": "elastic stiffness", "method": {"name": "r²SCAN, from the stresses under strains of about 1% with the atoms relaxed, at 0 K", "program": "dft", "known_error": "In our tests of r²SCAN on semiconductors and insulators without moments, the bulk modulus was typically 6% from the measured one (167 crystals), and the shear modulus 4%, mostly too high (57)."}, "notes": ["The constants are the independent ones, in Voigt's notation, with x along a and y in the plane of a and b.", "The first three moduli are a polycrystal's, as Hill's means of Reuss's and Voigt's bounds, and they give the sound speeds and the Debye temperature. The hydrostatic bulk modulus is a single crystal's, in the limit of zero pressure. The minimum conductivity is Cahill's estimate of what vibrations alone would carry in the same solid fully disordered, at high temperature, and isn't the crystal's.", "An elastically stable crystal can still have unstable vibrations.", "The values leave out spin–orbit coupling.", "The remaining notes are on the crystal's structure and ground state.", "With spin–orbit coupling a gap in r²SCAN is usually too narrow, so it needn't be nearer the real one than the gap without."], "values": {"bulk_modulus_GPa": 147, "shear_modulus_GPa": 68.3, "young_modulus_GPa": 177, "poisson_ratio": 0.3, "elastically_stable": true, "elastic_constants_GPa": {"C11": 297, "C12": 142, "C13": 98.2, "C33": 153, "C44": 71.8, "C15": 18.4}, "density_g_per_cm3": 7.71, "hydrostatic_bulk_modulus_GPa": 136, "bulk_modulus_bounds_GPa": [136, 158], "shear_modulus_bounds_GPa": [65.0, 71.5], "universal_anisotropy_index": 0.66, "bulk_over_shear_modulus": 2.16, "young_moduli_along_x_y_z_GPa": [199, 199, 109], "linear_compressibilities_along_x_y_z_per_TPa": [1.15, 1.15, 5.05], "longitudinal_sound_speed_km_per_s": 5.56, "transverse_sound_speed_km_per_s": 2.98, "mean_sound_speed_km_per_s": 3.32, "debye_temperature_K": 412, "minimum_lattice_thermal_conductivity_W_per_m_K": 1.1}, "structure": {"cell": {"a": 5.421, "c": 9.769}, "sites": [["Bi", "2b", 0, 0, 0], ["Zr", "2c", "1/3", "2/3", 0.25], ["Ta", "2d", "2/3", "1/3", 0.25], ["O", "12i", 0.0146, 0.3706, 0.639]], "relaxed_in": "r²SCAN", "starting_structure": "a calculated one from the Alexandria database"}, "ground_state": {"method": "r²SCAN", "program": "dft", "energy_above_hull_meV_per_atom": 77, "magnetic_order": "none"}, "notes_on_the_results": {"notes": ["The remaining notes are on the crystal's structure and ground state.", "Without spin–orbit coupling, a wide gap in r²SCAN of an oxide of Bi is typically within about 10% of the measured edge of absorption."]}, "run_times": {"this_property": ["r²SCAN relaxation in a fixed cell for the elastic constants, 5 runs (18 atoms, 75 k-points): from 6 s (2 steps) to 15 s (5 steps) on 16 vCPUs (AMD EPYC), summing to 62 s."]}}